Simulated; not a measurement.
{"formula": "TmAu2", "space_group": "I4/mmm", "property": "Mössbauer parameters", "of": {"nucleus": "197Au"}, "method": {"name": "r²SCAN", "program": "our DFT code", "known_error": "Those of linear gold(I) were 11 to 38% too small, and those of square-planar gold(III) up to 1.9 mm/s off, most of all where the measured one is near zero."}, "notes": ["Spin–orbit coupling is left out, which can move the gradients at and beside Au. In our tests it moved some heavy elements' by next to nothing, and Bi's in Bi₂Se₃ by over half.", "The line was fitted to shifts from −1.47 to +2.45 mm/s, so one outside that range may be further off.", "The remaining notes are on the crystal's structure and ground state.", "Tm is calculated as trivalent, with its 4f electrons held in the core, so their moment and levels are left out. Its PAW file is pslibrary's, regenerated with an added f projector that was set by agreement with VASP.", "The ground state's values with spin–orbit coupling are our DFT code's without it, plus the changes that VASP finds in r²SCAN, since our DFT code can't add it with our PAW files that hold 4f electrons in the core."], "values": {"sites": {"Au": {"isomer_shift_mm_per_s": null, "quadrupole_splitting_mm_per_s": -1.4, "Vzz_1e21_V_per_m2": -13.2, "asymmetry": 0, "Vzz_axis": "along c (along its bonds to Au and Tm)"}}}, "structure": {"cell": {"a": 3.67, "c": 8.91}, "sites": [["Tm", "2a", 0, 0, 0], ["Au", "4e", 0, 0, 0.3356]], "relaxed_in": "r²SCAN", "starting_structure": "a measured one from the Crystallography Open Database"}, "ground_state": {"method": "r²SCAN", "program": "our DFT code", "energy_above_hull_meV_per_atom": 0, "magnetic_order_without_4f_moments": "none"}, "notes_on_the_results": {"notes": ["The parameters are for atoms at rest. Velocities are for the γ ray of 77.3 keV. The splitting has the sign of eQVzz, for the ground level's tabulated quadrupole moment Q of +547 mb (Stone, IAEA, INDC(NDS)-0833, 2021).", "At Au the isomer shift comes out as +4.55 mm/s.", "By Löwdin's projections in our DFT code, Au's d orbitals hold 9.62 electrons, and dxy + dx²−y² − (dxz + dyz)/2 − dz² is +0.02, with z along the axis of Vzz. These counts move charge from anions to cations, so they compare only between sites with like neighbours, and to about 0.03 electron. A positive imbalance makes Vzz more positive, but uneven p orbitals, which aren't counted, often outweigh it.", "The isomer shift is against a source in Pt, from the density at the nucleus by a straight line that is fitted to the measured shifts of 12 sites. It misses those by nearly a fifth of their range, so the shift isn't given as a value. Any hyperfine field from the 4f moments of Tm is left out."]}, "run_times": {"this_property": ["Our DFT code, r²SCAN single point with electric field gradients (3 atoms, 16,200 k-points): 1.7 min on 4 vCPUs (Intel Xeon).", "Our DFT code, r²SCAN single point with electric field gradients on a coarser k-mesh as a check (3 atoms, 6,561 k-points): 46 s on 4 vCPUs (Intel Xeon).", "Our DFT code, r²SCAN single point (3 atoms, 3,888 k-points): 16 s on 4 vCPUs (AMD EPYC).", "Together these used 11 vCPU-minutes."]}}